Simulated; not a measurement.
{"formula": "Li(NH3)BH4", "space_group": "Pnma", "property": "point defect", "of": {"defect": "C on N's site"}, "method": {"name": "r²SCAN+rVV10 supercell at one k-point, searched from several starting structures in PBEsol, relaxed in VASP, given its energies by single points in our DFT code, corrected for its size, and set against HSE06's band edges", "program": "VASP 6.6.1 for the supercells' structures, with our DFT code for their energies, our DFT code for the band edges and the permittivity, and pydefect 0.10.1 for the correction", "known_error": "Twenty-four acceptors' levels were 0.26 eV from measured ones on average, and mostly too deep; formation energies were 0.5 eV off for Schottky and Frenkel pairs, nearly all in halides, and a like calculation of neutral oxygen vacancies was 0.8 eV off. All those tests but the oxygen vacancies' had VASP's energies for the supercells, and not our DFT code's. The cells weren't relaxed again in our DFT code, which would usually change the energies only slightly. A capture's relaxation and emission peak are more sensitive to that."}, "notes": ["Charges from +1 to −1 were calculated, in a supercell of 160 atoms whose images lie 10.5 Å apart. There, at one mean-value k-point, away from Γ, VASP relaxed ten defect structures with PBEsol, and then, with r²SCAN+rVV10, the best at each charge that the defect held. A relaxation stops, often at its first step in the second functional, once it is predicted to gain under 4 meV more in the first or 8 meV in the second, and that gain is counted. One that runs out of steps may have up to 50 meV left. The size correction (after Kumagai and Oba) uses a static permittivity of 3.2 to 8.5 by axis.", "The remaining notes are on the crystal's structure and ground state.", "The gap in r²SCAN+rVV10 is typically 20 to 30% too narrow, by our tests."], "caution": "Some of these results are doubtful; see the notes after them.", "values": {"host_band_gap_eV": 7.38, "stable_charges": [1, 0, -1], "transition_levels": [{"charges": "+1/0", "above_valence_band_eV": 3.74, "below_conduction_band_eV": 3.64}, {"charges": "0/-1", "above_valence_band_eV": 5.18, "below_conduction_band_eV": 2.2}], "formation_energy_with_fermi_level_at_valence_band_top_eV": {"+1": -1.5, "0": 2.24, "-1": 7.41}, "formation_energy_with_fermi_level_in_mid_gap_eV": 2.19, "growth_for_these_energies": {"chemical_potentials_from_elements_at_0_K_eV": {"C": -1.18, "N": -1.61}, "in_equilibrium_with": ["solid BN from the Materials Project", "solid LiH from the Materials Project", "solid CH₄ from the Materials Project", "solid LiBH₄ from the Materials Project"]}, "unpaired_electrons": {"+1": 0, "0": 1, "-1": 0}, "capture_of_a_carrier": {"charge_before": -1, "captures": "hole", "zero_phonon_line_eV": 5.18, "relaxation_energy_eV": 1.75, "mean_phonon_energy_meV": null, "huang_rhys_factor": null, "classical_barrier_to_nonradiative_capture_eV": null, "emission_peak_if_radiative_eV": 3.43, "emission_width_at_300_K_eV": 1.03}}, "structure": {"cell": {"a": 5.673, "b": 4.392, "c": 14.001}, "sites": [["Li", "4c", 0.1235, 0.25, 0.0737], ["B", "4c", 0.0785, 0.25, 0.8998], ["N", "4c", 0.4235, 0.25, 0.15], ["H", "4c", 0.2629, 0.25, 0.9454], ["H", "4c", 0.3876, 0.25, 0.2212], ["H", "4c", 0.408, 0.25, 0.5459], ["H", "8d", 0.0291, 0.0666, 0.3616], ["H", "8d", 0.0714, 0.0261, 0.8487]], "relaxed_in": "r²SCAN+rVV10", "starting_structure": "a calculated one from the Materials Project"}, "ground_state": {"method": "r²SCAN+rVV10", "program": "our DFT code", "energy_above_hull_meV_per_atom": 0, "magnetic_order": "none"}, "notes_on_the_results": {"notes": ["Aligned by the mean electrostatic potential, HSE06's valence-band top lies 0.70 eV below r²SCAN+rVV10's, and its conduction-band bottom 0.40 eV above r²SCAN+rVV10's, whose gap is 6.28 eV with the supercell's settings. Unless it is said below, a deep level stays put while those edges move, so its depth changes by that edge's shift.", "The formation energies and levels are from single points in our DFT code with r²SCAN+rVV10, at the same k-point, on the structures that VASP relaxed: the perfect cell's and the defect's at charges of +1, 0 and −1. The elements' energies are our DFT code's too, as the chemical potentials are. The structures, the spins, the orbitals that decide which states count and the relaxation that follows a capture are VASP's. So are r²SCAN's own gap and band edges above, and the energy by which the perfect crystal traps a carrier, which therefore compares only roughly with the energies here.", "At a charge of −1, it has 3 H at 1.10 Å, where N had 3 H at 1.02 Å, and lies 0.3 Å off the site. At a charge of 0, with one unpaired electron and 78% of the atoms' spin on one B, it has 4 H at 1.09 Å, where N had 3 H at 1.02 Å, and 2 H atoms have moved 1.7 to 2.0 Å off their sites. At a charge of +1, it has 4 H at 1.08 to 1.13 Å, where N had 3 H at 1.02 Å, and lies 0.9 Å off the site, and 3 H atoms have moved 1.2 to 1.6 Å towards the defect's site.", "By these energies the crystal can't form from H₂ and N₂ at 1000 K and 1 bar (−0.71 eV for H and −1.03 eV for N), so the growth that needs the least of those gases is taken, whether or not it is the best.", "At a charge of −1 the defect can capture a hole from the valence-band top, which frees 5.18 eV. The atoms then rearrange, by 5.2 amu^½ Å in mass-weighted distance, and give 1.75 eV to phonons, so the emission peaks at 3.43 eV. Of that relaxation, 0.43 eV is the correction for the cell's size, mostly for the ions' polarisation beyond it. The motion and its forces are only those within the cell. An atom moves by 1.5 Å or more, so that distance is too long if a like site lies nearer. By the forces that set off that motion, the phonons' mean energy is 105 meV, and so the Huang–Rhys factor is 17. That makes the band 1.01 eV wide at half its height in the cold, and 1.03 eV at 300 K. The two states' parabolas cross 1.7 eV up, which is the classical barrier to capture without light. Any error in HSE06's gap passes into these energies. One pair of parabolas doesn't describe so long a move, so the phonons' energy, the Huang–Rhys factor and the barrier can't be trusted. The hole is taken from its band's edge, though by this method it first traps itself in this crystal, by 1.60 eV, which would lower the zero-phonon line by as much. In our tests in GaN, this method's emission peaks were 0.15 to 0.9 eV too low.", "With the Fermi level less than 1.50 eV above the valence-band top its energy is below zero, so it would form until it had pushed the Fermi level back.", "Only the nearest neighbours are listed, so longer bonds may be left out. HSE06 often makes so wide a gap too narrow, by a few tenths of an eV or, in the widest, by over 2 eV, so levels may lie further from one edge or both than is given, and one just inside the true gap may be missed. The edges' error also passes into the formation energies of charged states, and of those with a shallow or localised carrier."]}, "run_times": {"this_property": ["Our DFT code, r²SCAN single point (40 atoms, 24 k-points): 7 s on 4 vCPUs (Intel Xeon 6975P-C).", "Our DFT code, r²SCAN single point (40 atoms, 112 k-points): 5 s on 16 vCPUs (AMD EPYC).", "Our DFT code, r²SCAN single point with band energies, 3 runs (40 atoms): from 12 s (64 k-points, bands at 4 k-points) to 17 s (24 k-points, bands at 78 k-points) on 4 vCPUs, summing to 42 s.", "Our DFT code, HSE06 single point (40 atoms, 18 k-points): 31 s on 16 vCPUs (AMD EPYC).", "Our DFT code, r²SCAN DFPT Γ-point phonons, permittivity and Born charges with their ground state (40 atoms, 24 k-points, further k-points of its own for the field's response): 2.1 min on 4 vCPUs (Intel Xeon Platinum 8488C).", "pydefect, finite-size charge corrections, 10 runs: 3 to 4 s each on 4 vCPUs (AMD EPYC), summing to 33 s.", "Our DFT code, r²SCAN+rVV10 single point, 4 runs (160 atoms, 1 k-point): from 38 s (charged cell) to 1.8 min (spin-polarised) on 4 vCPUs (Intel Xeon), summing to 4.2 min.", "Our DFT code, r²SCAN+rVV10 single point with band energies (40 atoms, 64 k-points, bands at 4 k-points): 24 s on 4 vCPUs (Intel Xeon).", "Its runs, timed or not, include those on the perfect crystal, and any on an element, but not those behind its hull of competing phases."]}}